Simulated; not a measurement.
{"formula": "Fe23B6", "space_group": "Fm-3m", "property": "relaxed structure and formation energy", "method": {"name": "r²SCAN", "program": "dft", "known_error": "On magnetic metals in our tests, it missed measured formation enthalpies by 0.08 eV per atom and volumes by 2% on average. Its competing phases and elements may have used any of our builds. Put on one zero, their energies agreed within 0.13 meV per atom in nine of ten, but about one magnetic run in fifty ended in another state."}, "notes": ["A learned potential took the relaxation's first steps, and DFT finished it. No distortion of lower symmetry was looked for, except any that an order of spins or orbitals brings, so the crystal may be unstable against one.", "The hull is built from a list of measured and predicted phases of these elements, in the same method. Most of those were relaxed by a learned potential and then loosely by DFT, which in a few left the potential's cell as it was.", "In our tests the cohesive energies of 22 transition metals missed by 0.4 eV per atom on average, and a compound carries its elements' errors in proportion.", "The states at the Fermi level are averaged over about 0.1 eV.", "A label such as Fe1 counts that element's sites, in the structure's order.", "The formation energy is relative to ferromagnetic bcc Fe and α-rhombohedral B.", "Our list of phases has no other structure of this formula, so none was compared.", "r²SCAN puts the magnetic metals Cr, Fe and Co too low in energy beside many of their compounds, so one that has been made can seem unstable, most of all where that element is among its competing phases. In our tests, the formation energies of CoSb, Co₂P, Zr₂Co, HfCo₂, FeGe, FeSi and Cr₃Si lay about 0.1 to 0.2 eV per atom above measured ones, but those of Pt's alloys with Cr or Fe (CrPt₃, FePt, FePt₃ and Fe₃Pt) lay about as far below.", "r²SCAN can give a metal moments that are too large, or that the real one lacks, and can choose the wrong order."], "values": {"formation_energy_eV_per_atom": -0.118, "energy_above_hull_meV_per_atom": 33, "cohesive_energy_eV_per_atom": 5.1, "band_gap_eV": 0.0, "states_at_fermi_level_per_eV_per_atom": 0.51, "unenhanced_sommerfeld_coefficient_mJ_per_K2_per_mol_of_atoms": 1.2, "density_g_per_cm3": 7.39, "volume_Å3_per_atom": 10.46, "magnetic_order": "ferromagnetic", "kind_of_order_is_decided_in_this_method": true, "net_moment_μB_per_formula_unit": 57.4, "dimensions_of_bonding": 3, "is_polar": false, "nearest_neighbours_Å": {"Fe–B": 2.11, "Fe–Fe": 2.36}, "neighbours": {"Fe1": "12 Fe at 2.59 Å", "Fe2": "16 Fe (4 at 2.46 and 12 at 2.92 Å)", "Fe3": "3 B at 2.11 Å and 10 Fe (1 at 2.46, 3 at 2.50 and 6 at 2.64 Å)", "Fe4": "2 B at 2.14 Å (152° apart) and 12 Fe at 2.36 to 2.92 Å", "B": "8 Fe (4 at 2.11 and 4 at 2.14 Å) [BFe₈ square antiprism]"}, "lowest_mixture_of_other_formulas": [{"formula": "Fe2B", "space_group": "I4/mcm", "share_of_atoms": 0.621, "formation_energy_eV_per_atom": -0.243, "structure_is_from": "the Materials Project"}, {"formula": "Fe", "share_of_atoms": 0.379}], "energy_above_that_mixture_meV_per_atom": 33}, "measured": ["The measured magnetic order is ferromagnetic, by magnetic susceptibility, on grains grown coherently with fcc iron (Quirinale et al., Physical Review Applied, 2017).", "A real order can be non-collinear, or repeat over a longer distance than any of the few arrangements that are calculated.", "Measured: density 7.38 g/cm³ (theoretical density).", "Measured: density 7.38 g/cm³ (cubic).", "Measured: volume 10.74 Å³/atom (diffraction)."], "structure": {"cell": {"a": 10.666}, "sites": [["Fe", "4a", 0, 0, 0], ["Fe", "8c", 0.25, 0.25, 0.25], ["Fe", "32f", 0.383, 0.383, 0.383], ["Fe", "48h", 0, 0.1719, 0.1719], ["B", "24e", 0.2748, 0, 0]], "relaxed_in": "r²SCAN", "before_relaxation": {"source": "a calculated one from the Materials Project", "space_group": "Fm-3m", "cell": {"a": 10.661}, "sites": [["Fe", "4a", 0, 0, 0], ["Fe", "8c", 0.25, 0.25, 0.25], ["Fe", "32f", 0.3829, 0.3829, 0.3829], ["Fe", "48h", 0, 0.1719, 0.1719], ["B", "24e", 0.2748, 0, 0]]}}, "notes_on_the_results": {"notes": ["The relaxed crystal is itself among the listed phases, one from the Materials Project, and the Materials Project or the COD lists a sample in its space group."]}, "run_times": {"relaxation_and_ground_state": ["The learned potential PET-OMat, first guess at the structure, which DFT may not use (29 atoms): 11 s on 4 vCPUs (AMD EPYC).", "r²SCAN single point, 13 runs (29 atoms): from 11 s (3×3×3 k-mesh, spin-polarised) to 59 s (7×7×7 k-mesh, spin-polarised) on 4 vCPUs, summing to 6.3 min.", "r²SCAN single point (29 atoms, 5×5×5 k-mesh, spin-polarised, light settings): 50 s on 16 vCPUs (AMD EPYC).", "r²SCAN single point (58 atoms, 64 k-points, spin-polarised, light settings): 3 s on one H100 GPU.", "r²SCAN relaxation, 2 runs (spin-polarised): 16 s (29 atoms, 5×5×5 k-mesh, 6 steps) and 87 s (58 atoms, 64 k-points, 11 steps) on 16 vCPUs (AMD EPYC).", "r²SCAN relaxation (29 atoms, 5×5×5 k-mesh, spin-polarised, 6 steps): 2.5 min on 4 vCPUs (Intel Xeon Platinum 8488C).", "r²SCAN single point (29 atoms, 5×5×5 k-mesh, spin-polarised, light settings): 1.9 min on 4 vCPUs (Intel Xeon 6975P-C).", "r²SCAN single point with band energies (29 atoms, 7×7×7 k-mesh, bands at 47 k-points, spin-polarised): 4 s on one H100 GPU.", "Together these used 84 vCPU-minutes and 7 s of an H100."]}}